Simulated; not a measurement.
{"title": "On amorphous ZrF₄, one Zr atom takes 4 H in exchange for the surface's halide", "sort": "ligand exchange", "process": "A model of a step in thermal atomic layer etching. Materials and reagents are varied systematically, so this pair needn't be a known or workable etch.", "surface": "amorphous ZrF₄. The reacting atom is one of the top Zr atoms, chosen for its low coordination. It starts with 6 F as neighbours, of which 1 F is terminal.", "notation": "Each energy is that of its equation's right side less the left, so it's negative where energy is released. What isn't in square brackets is a gas.", "series": [{"series": "On fluorides and fluorinated surfaces, a metal atom takes 4 H in exchange for the surface's halide", "what_changes": "the surface", "here": "amorphous ZrF₄"}, {"series": "On surfaces of ZrF₄, a metal atom takes 4 H in exchange for the surface's halide", "what_changes": "the face or the site", "here": "amorphous ZrF₄"}, {"series": "On amorphous ZrF₄, one Zr atom takes 4 of an anionic ligand in exchange for the surface's halide", "what_changes": "the ligand", "here": "H"}, {"series": "On amorphous ZrF₄, one Zr atom takes one H after another", "what_changes": "their number", "here": 4}, {"series": "On fluorides and fluorinated surfaces, a metal atom takes as many H as its valence", "what_changes": "the surface", "here": "amorphous ZrF₄"}], "method": {"slab": "The slab is the lowest of 16 melts that were quenched within about 25 ps by the learned potential PET-MAD with D3(BJ). Both its sides were relaxed in r²SCAN+rVV10 before its lowest atoms were held. For this record DFT relaxed all but the 29 held atoms of the slab's 105 (Zr₂₁F₈₄), in a periodic cell of 11.80 by 11.80 Å at 90° (1.39 nm²) that is 32.5 Å high.", "dft": "Plane-wave PAW DFT in our DFT code, with a cutoff of 570 eV (around which the plane waves fade out), the Γ point alone, Gaussian smearing of 0.02 eV and a dipole correction. Each gas is one molecule in a box, at the same cutoff. Structures were converged on r²SCAN+rVV10's own forces, to 0.03 eV/Å unless a doubt says otherwise, by our optimiser, in which a learned potential only chooses the next point. Each energy is then a single point with a search for lower electronic states, magnetic ones included. The values in HSE06-D3(BJ), rev-vdW-DF2, RPBE and ωB97M-V are such single points on r²SCAN+rVV10's structures, and not those methods' own minima or saddles. RPBE has no dispersion term, so can put a state that dispersion binds, as it does a large adsorbed molecule, far too high.", "search": "Each changed surface was searched with the potential PET-MAD-S 1.6, learned from r²SCAN without spin, with D3(BJ) added, in 480 to 672 relaxations from random starts, short hot dynamics, ligands placed anew and hops of anions. Only forms in which every ligand is whole and bonded to the reacting atom, and no other metal atom has moved by over 1.6 Å, were counted. Those counts include a deeper search, from new starts and with more moves of anions, for the surface with 3 H on its Zr atom and 3 F fewer, the surface with 4 H on its Zr atom and 4 F fewer and the surface without its Zr atom and 4 F. Molecules' shapes and spins were searched with the learned potential OrbMol-v2. DFT relaxed the lowest one or few of each, and its own lowest is given. A lower form may exist."}, "known_errors": ["This sort missed our check against the temperatures at which chlorosilanes and TiCl₄ begin to etch fluoride powders, which tests only an order. Over 17 cases, the energy of an atom's whole removal from one flat face in r²SCAN+rVV10 put 28 of 38 like pairs (74%) in the measured order, where the mark was 75% and chance gives 50%. Those cases rest on seven slabs, and no other ligand or sort of surface was tested.", "Those repeats were made without any deeper search. On halides, slabs with 1.5 to 2.1 times the atoms changed 12 cases' energies by 0.076 eV on average (2.1% of their mean size), and by at most 0.22. VASP, on the same structures and where it found the same total moments, changed 26 cases' energies by 0.035 eV on average (1.3% of their mean size), and by at most 0.18. A finer k-mesh changed 24 cases' energies by 0.007 eV on average (0.2% of their mean size), and by at most 0.08.", "With two or more ligands on the atom, one search alone can miss a far lower form. ", "Molecules and crystals passed our check of the changes between like cases, against measured or tabulated enthalpies, which include the vibrations that these energies lack. r²SCAN+rVV10's mean errors, with their shares of the enthalpies' mean size, were 0.17 eV (5%) for 19 sublimations of halides, 0.10 eV (9%) for 13 gaseous dimers and adducts, 0.31 eV (33%) for 9 gas reactions that each exchange two to four F for Cl (half of it from InF₃ alone) and 0.33 eV (35%) for 4 reactions that form gaseous acetylacetonates. In the first two groups its values mostly lie above the enthalpies. On r²SCAN+rVV10's structures the four shares were 4, 8, 50 and 52% in HSE06-D3(BJ); 11, 10, 39 and 46% in rev-vdW-DF2; 43, 42, 41 and 53% in RPBE; 4, 5, 35 and 24% in ωB97M-V.", "Energies are electronic ones, extrapolated to no smearing, with no zero-point, thermal or entropy terms and no spin–orbit coupling. They hold for this slab and coverage, and the slab's size wasn't varied for this case.", "These are differences between minima. No barrier was calculated, nor any decomposition of the ligands, and each gas is the one written molecule, though some would condense or form larger ones."], "doubts": ["An amorphous surface has many unlike sites, and this is one site of one small model."], "values": [{"quantity": "energy to take up the last ligand from its acid", "definition": "[the surface with 3 H on its Zr atom and 3 F fewer] + H₂ → [the surface with 4 H on its Zr atom and 4 F fewer] + HF", "eV": {"r²SCAN+rVV10": 2.11, "HSE06-D3(BJ)": 1.93, "rev-vdW-DF2": 2.02, "RPBE": 2.01, "ωB97M-V": 2.06}, "agreement": "The 4 methods with dispersion agree on the sign, and span 0.18 eV, or 9% of r²SCAN+rVV10's value. RPBE, without dispersion, has the same sign as r²SCAN+rVV10."}, {"quantity": "energy for the atom to leave with its ligands", "definition": "[the surface with 4 H on its Zr atom and 4 F fewer] → [the surface without its Zr atom and 4 F] + ZrH₄", "eV": {"r²SCAN+rVV10": 4.4, "HSE06-D3(BJ)": 4.39, "rev-vdW-DF2": 4.08, "ωB97M-V": 4.13}}, {"quantity": "energy for the atom to leave as its plain halide", "definition": "[the starting surface] → [the surface without its Zr atom and 4 F] + ZrF₄", "eV": {"r²SCAN+rVV10": 2.97, "HSE06-D3(BJ)": 2.73, "rev-vdW-DF2": 2.39, "ωB97M-V": 2.97}}, {"quantity": "energy of the whole removal from this site", "definition": "[the starting surface] + 4 H₂ → [the surface without its Zr atom and 4 F] + ZrH₄ + 4 HF", "eV": {"r²SCAN+rVV10": 12.66, "HSE06-D3(BJ)": 11.67, "rev-vdW-DF2": 11.95, "RPBE": 10.46, "ωB97M-V": 12.15}, "agreement": "The 4 methods with dispersion agree on the sign, and span 0.99 eV, or 8% of r²SCAN+rVV10's value. RPBE, without dispersion, has the same sign as r²SCAN+rVV10."}, {"quantity": "energy to take up the last ligand from another reagent", "definition": "[the surface with 3 H on its Zr atom and 3 F fewer] + SiH₄ → [the surface with 4 H on its Zr atom and 4 F fewer] + SiH₃F", "eV": {"r²SCAN+rVV10": 0.96, "HSE06-D3(BJ)": 0.93, "rev-vdW-DF2": 0.92, "RPBE": 1.03, "ωB97M-V": 0.95}, "agreement": "The 4 methods with dispersion agree on the sign, and span 0.04 eV, or 4% of r²SCAN+rVV10's value. RPBE, without dispersion, has the same sign as r²SCAN+rVV10."}, {"quantity": "energy of the whole removal from this site by that reagent", "definition": "[the starting surface] + 4 SiH₄ → [the surface without its Zr atom and 4 F] + ZrH₄ + 4 SiH₃F", "eV": {"r²SCAN+rVV10": 8.03, "HSE06-D3(BJ)": 7.68, "rev-vdW-DF2": 7.55, "RPBE": 6.56, "ωB97M-V": 7.74}, "agreement": "The 4 methods with dispersion agree on the sign, and span 0.48 eV, or 6% of r²SCAN+rVV10's value. RPBE, without dispersion, has the same sign as r²SCAN+rVV10."}], "notes": ["In the search for the surface with 3 H on its Zr atom and 3 F fewer, the learned potential met a form 3.21 eV below its own lowest, in which a ligand broke up or bonded to another atom than a metal's, and which DFT didn't calculate. That potential is unreliable where electrons pass to such a metal: it put a hydride on ZrF₄ 2.2 eV lower with its H moved to an F, which in r²SCAN+rVV10 is 2.7 eV higher.", "With 3 H, a form with a ligand on a neighbouring atom may lie lower.", "With 3 H, 1 H lies under the surface, and no way there was calculated. So that state's energy isn't that of binding on top.", "In the search for the surface with 4 H on its Zr atom and 4 F fewer, the learned potential met a form 2.84 eV below its own lowest, in which a ligand broke up or bonded to another atom than a metal's, and which DFT didn't calculate. That potential is unreliable where electrons pass to such a metal: it put a hydride on ZrF₄ 2.2 eV lower with its H moved to an F, which in r²SCAN+rVV10 is 2.7 eV higher.", "With 4 H, a form with a ligand on a neighbouring atom may lie lower.", "With 4 H, 2 H lie under the surface, and no way there was calculated. So that state's energy isn't that of binding on top."], "states": {"about": "All of these are r²SCAN+rVV10's, unless a key names another method. An atom's number is its place in the cell, and a bonded neighbour is any atom within about 1.3 times the sum of the covalent radii. A slab's gap and edges are those of the whole thin slab at its k-points, surface states and underside included, so they aren't the material's own. Where a molecule has no bound empty level, its LUMO is a state of its box. The dipole is the whole cell's, and is positive where its positive end is on top. Numbers differ from state to state. Positions are those of the reacting atom, its ligands and their bonded neighbours, or of the atoms around a vacancy, with the vacuum along +z.", "each": [{"state": "the starting surface", "formula": "Zr₂₁F₈₄", "bonded_neighbours_Å": {"Zr91": "F26 1.87, F61 2.02, F31 2.03, F56 2.04, F35 2.05, F71 2.12"}, "bonds_that_tie_it_to_the_surface_Å": {"Zr91": [2.02, 2.03, 2.04, 2.05, 2.12]}, "bader_charges_e": {"Zr91": 2.89}, "gap_eV": {"r²SCAN+rVV10": 5.57, "HSE06-D3(BJ)": 7.06}, "band_edges_from_the_vacuum_eV": {"r²SCAN+rVV10": {"highest_filled": -10.66, "lowest_empty": -5.09}, "HSE06-D3(BJ)": {"highest_filled": -11.84, "lowest_empty": -4.78}}, "dipole_e_Å": -0.31, "positions_Å": "F26 0.28 5.49 17.56; F31 -1.58 5.10 15.17; F35 2.39 5.20 15.39; F56 0.40 7.38 15.39; F61 0.55 3.36 15.47; F71 0.56 5.50 13.59; Zr91 0.37 5.36 15.69"}, {"state": "the surface with 3 H on its Zr atom and 3 F fewer", "formula": "Zr₂₁H₃F₈₁", "other_starts_relaxed_by_dft_lie_higher_by_eV": [0.19, 0.19, 0.21], "bonded_neighbours_Å": {"Zr88": "F20 1.90, F30 2.03, F34 2.05, F55 2.21, H103 1.95, H105 1.99, H104 2.02"}, "bonds_that_tie_it_to_the_surface_Å": {"Zr88": [2.03, 2.05, 2.21]}, "ligands'_bonds_to_metal_atoms_Å": ["H: H103–Zr87 1.86, H103–Zr88 1.95", "H: H104–Zr88 2.02, H104–Zr102 2.02", "H: H105–Zr88 1.99, H105–Zr102 2.00"], "rise_from_its_starting_place_Å": -0.4, "bader_charges_e": {"Zr88": 2.64, "H103": -0.52, "H104": -0.54, "H105": -0.53, "sum over the ligands": -1.59}, "gap_eV": {"r²SCAN+rVV10": 3.53, "HSE06-D3(BJ)": 4.5}, "dipole_e_Å": -0.28}, {"state": "the surface with 4 H on its Zr atom and 4 F fewer", "formula": "Zr₂₁H₄F₈₀", "other_starts_relaxed_by_dft_lie_higher_by_eV": [0.0, 0.03, 0.08, 0.09, 0.09, 0.09], "bonded_neighbours_Å": {"Zr87": "F23 1.90, F29 2.11, F33 2.15, F54 2.18, H102 1.93, H104 2.01, H103 2.03, H105 2.23"}, "bonds_that_tie_it_to_the_surface_Å": {"Zr87": [2.11, 2.15, 2.18]}, "ligands'_bonds_to_metal_atoms_Å": ["H: H102–Zr86 1.86, H102–Zr87 1.93", "H: H103–Zr87 2.03, H103–Zr101 2.06", "H: H104–Zr87 2.01, H104–Zr101 1.96", "H: H105–Zr81 2.20, H105–Zr86 2.17, H105–Zr87 2.23"], "rise_from_its_starting_place_Å": -0.63, "bader_charges_e": {"Zr87": 2.58, "H102": -0.49, "H103": -0.54, "H104": -0.52, "H105": -0.55, "sum over the ligands": -2.1}, "gap_eV": {"r²SCAN+rVV10": 3.47, "HSE06-D3(BJ)": 4.43}, "band_edges_from_the_vacuum_eV": {"r²SCAN+rVV10": {"highest_filled": -8.47, "lowest_empty": -5.0}, "HSE06-D3(BJ)": {"highest_filled": -9.1, "lowest_empty": -4.68}}, "dipole_e_Å": -0.12, "positions_Å": "F23 0.49 5.48 16.93; F29 -1.67 4.43 15.28; F33 2.41 5.14 14.70; F54 0.50 7.36 15.11; Zr81 -3.11 4.91 13.83; Zr86 -0.25 6.05 11.79; Zr87 0.29 5.19 15.06; Zr101 1.48 2.11 14.26; H102 0.77 5.89 13.33; H103 0.43 3.76 13.63; H104 0.81 3.34 15.63; H105 -1.25 6.08 13.71"}, {"state": "H₂", "formula": "H₂", "bonded_neighbours_Å": {"H1": "H2 0.74"}, "bader_charges_e": {"H1": 0.0, "H2": 0.0}}, {"state": "HF", "formula": "HF", "bonded_neighbours_Å": {"H1": "F2 0.92"}, "bader_charges_e": {"H1": 0.72, "F2": -0.72}}, {"state": "the surface without its Zr atom and 4 F", "formula": "Zr₂₀F₈₀", "other_starts_relaxed_by_dft_lie_higher_by_eV": [0.04, 0.15, 0.18, 0.2], "bonded_neighbours_Å": {"F26": "Zr81 1.88", "F67": "Zr86 2.07, Zr82 2.27", "Zr81": "F26 1.88, F5 2.03, F22 2.06, F23 2.13, F55 2.13, F24 2.14, F15 2.39", "Zr82": "8 F at 1.87 to 2.27", "Zr86": "8 F at 2.04 to 2.71", "F34": "Zr90 1.88", "Zr100": "F20 1.88, F30 1.91, F47 2.07, F39 2.08, F45 2.10, F68 2.21", "Zr91": "F40 1.86, F33 2.06, F15 2.08, F19 2.12, F18 2.14, F1 2.26, F58 2.27"}, "gap_eV": {"r²SCAN+rVV10": 5.75, "HSE06-D3(BJ)": 7.24}, "dipole_e_Å": -0.05, "positions_Å": "F26 10.08 4.78 15.34; F34 16.35 15.96 15.55; F67 12.20 6.80 13.77; Zr81 9.21 3.91 13.92; Zr82 11.97 9.03 14.14; Zr86 11.76 6.28 11.81; Zr91 7.92 8.02 14.15; Zr100 13.15 12.91 14.83"}, {"state": "ZrH₄", "formula": "ZrH₄", "bonded_neighbours_Å": {"Zr1": "H3 1.85, H5 1.85, H2 1.85, H4 1.85"}, "bader_charges_e": {"Zr1": 2.16, "H2": -0.54, "H3": -0.54, "H4": -0.54, "H5": -0.54}, "homo_lumo_gap_eV": {"r²SCAN+rVV10": 4.26, "HSE06-D3(BJ)": 5.3}, "positions_Å": "Zr1 8.04 8.03 7.96; H2 7.31 6.70 6.91; H3 9.29 7.28 9.10; H4 6.71 8.83 8.95; H5 8.86 9.29 6.89"}, {"state": "ZrF₄", "formula": "ZrF₄", "bonded_neighbours_Å": {"Zr1": "F5 1.90, F3 1.90, F2 1.90, F4 1.90"}, "bader_charges_e": {"Zr1": 2.75, "F5": -0.69}}, {"state": "SiH₄", "formula": "SiH₄", "bonded_neighbours_Å": {"Si1": "H2 1.48, H4 1.48, H3 1.48, H5 1.48"}, "bader_charges_e": {"Si1": 2.77, "H5": -0.69}}, {"state": "SiH₃F", "formula": "SiH₃F", "bonded_neighbours_Å": {"Si1": "H3 1.48, H2 1.48, H4 1.48, F5 1.60"}, "bader_charges_e": {"Si1": 2.96, "H4": -0.7, "F5": -0.87}}]}, "run_times": ["r²SCAN+rVV10 relaxation in our DFT code, with the learned potential PET-MAD choosing the steps, 22 runs (100 to 105 atoms): 57 to 453 s each on 16 vCPUs (AMD EPYC, AMD EPYC 9755, Intel Xeon).", "r²SCAN+rVV10 single point in our DFT code, with a search for lower electronic states, 22 runs (100 to 105 atoms): 83 to 688 s each on 16 vCPUs (AMD EPYC, Intel Xeon, Intel Xeon 6975P-C).", "search for low forms with the learned potential PET-MAD and D3(BJ), 12 runs (100 to 105 atoms): 1,419 to 5,320 s each on 16 vCPUs (AMD EPYC, Intel Xeon).", "rev-vdW-DF2 single point in our DFT code, with a search for lower electronic states, 5 runs (100 to 105 atoms): 69 to 153 s each on 16 vCPUs (AMD EPYC, AMD EPYC 9755, Intel Xeon).", "RPBE single point in our DFT code, with a search for lower electronic states, 5 runs (100 to 105 atoms): 38 to 93 s each on 16 vCPUs (AMD EPYC, Intel Xeon).", "HSE06-D3(BJ) single point in our DFT code, with a search for lower electronic states, 5 runs (100 to 105 atoms): 17 to 20 s each on one H100.", "ωB97M-V single point in our DFT code, with a search for lower electronic states, 5 runs (100 to 105 atoms): 43 to 83 s each on one H100.", "search for a molecule's low forms with the learned potential OrbMol-v2, 6 runs (2 to 5 atoms): 13 to 16 s each on 8 vCPUs (AMD EPYC, Intel Xeon).", "r²SCAN+rVV10 relaxation of a molecule in our DFT code, with the learned potential OrbMol-v2 choosing the steps, 6 runs (2 to 5 atoms): 10 to 42 s each on 16 vCPUs (AMD EPYC, Intel Xeon).", "r²SCAN+rVV10 single point of a molecule in our DFT code, with a search for lower electronic states, 6 runs (2 to 5 atoms): 32 to 100 s each on 8 vCPUs (AMD EPYC, AMD EPYC 9755).", "rev-vdW-DF2 single point of a molecule in our DFT code, with a search for lower electronic states, 6 runs (2 to 5 atoms): 16 to 53 s each on 8 vCPUs (AMD EPYC, Intel Xeon).", "RPBE single point of a molecule in our DFT code, with a search for lower electronic states, 6 runs (2 to 5 atoms): 8 to 28 s each on 8 vCPUs (AMD EPYC, Intel Xeon).", "HSE06-D3(BJ) single point of a molecule in our DFT code, with a search for lower electronic states, 5 runs (2 to 5 atoms): 19 to 60 s each on 8 vCPUs (AMD EPYC, Intel Xeon).", "ωB97M-V single point of a molecule in our DFT code, with a search for lower electronic states, 5 runs (2 to 5 atoms): 66 to 215 s each on 8 vCPUs (AMD EPYC, AMD EPYC 9755).", "HSE06-D3(BJ) single point of a molecule in our DFT code, with a search for lower electronic states (5 atoms): 12 s on one H200.", "ωB97M-V single point of a molecule in our DFT code, with a search for lower electronic states (5 atoms): 14 s on one H200."]}